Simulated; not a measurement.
{"formula": "YPO4", "space_group": "I4_1/amd", "property": "refractive index and optical absorption", "method": {"name": "r²SCAN by independent particles, moved to HSE06's gap, without excitons, local fields, phonons or spin–orbit coupling", "program": "dft", "known_error": "In our tests on 54 crystals with direct gaps over 1.2 eV, it missed the refractive index measured below the gap by 3% on average, while Abbe numbers were about a quarter too high, and absorption near the edge was often only half the measured."}, "notes": ["The onsets share the error of HSE06's gap. In our tests on 19 crystals other than halides to which it gave over 6 eV, HSE06 missed the measured gap, mostly an edge of absorption, by 0.65 eV on average, and was usually too narrow.", "Coordinates of k are in the reciprocal axes of the conventional cell.", "The remaining notes are on the crystal's structure and ground state.", "The gap in r²SCAN is typically 20 to 30% too narrow, by our tests."], "caution": "The crystal's structure or ground state is in some doubt; see the notes after the results.", "structure": {"origin_choice": 2, "cell": {"a": 6.904, "c": 6.025}, "sites": [["Y", "4a", 0, 0.75, 0.125], ["P", "4b", 0, 0.25, 0.375], ["O", "16h", 0, 0.0754, 0.2157]], "relaxed_in": "r²SCAN", "starting_structure": "a measured one from the Crystallography Open Database"}, "values": {"refractive_index_at_long_wavelengths": 1.73, "electronic_permittivity": 2.98, "refractive_index_at_589_nm": 1.74, "refractive_index_at_589_nm_by_polarisation": {"across c": 1.72, "along c": 1.79}, "birefringence_at_long_wavelengths": 0.073, "birefringence_at_589_nm": 0.076, "abbe_number": 72, "onset_of_direct_absorption_at_1_per_μm_eV": 8.03, "onset_above_band_gap_eV": 0.21, "onset_of_direct_absorption_at_10_per_μm_eV": 8.22, "direct_absorption_at_589_nm_per_μm": 0, "efficiency_of_an_ideal_solar_cell_0.5_μm_thick_by_direct_absorption_percent": 0.0}, "measured": ["The measured optical gap is 8.55 eV, at the exciton peak, at 7 K, by luminescence excitation spectroscopy, on a powder, taken here to be of the form with space group I4_1/amd (Spassky et al., Materials, 2022).", "A measured optical gap includes the effect of vibrations, which usually narrow it, by as much as 1 eV in the widest gaps. The exciton's binding lowers it too, and only some calculations include that. It can lie above a calculated one where the gap is indirect or forbidden, or where it is read from a Tauc plot, which depends on the kind of transition that is assumed.", "Measured: refractive index 1.72.", "Measured: refractive index 1.721 (xenotime, at 589 nm, in the basal plane).", "Measured: refractive index 1.816 (xenotime, at 589 nm, along c).", "Measured: refractive index 1.721 (xenotime, at 589 nm, in the basal plane, natural mineral).", "Measured: size of the birefringence 0.096 (xenotime).", "Measured: size of the birefringence 0.095 (xenotime, at 589 nm)."], "ground_state": {"method": "r²SCAN", "program": "dft", "energy_above_hull_meV_per_atom": 0, "magnetic_order": "none"}, "notes_on_the_results": {"notes": ["Every transition is moved up by 1.24 eV, which makes the least direct gap 8.03 eV, as in HSE06. The band gap in HSE06 is 7.83 eV, and without phonons nothing is absorbed between the two.", "The transition across r²SCAN's least direct gap, at a point near k = (0.19, 0.19, 0), is weak: its Kane energy 2|p|²/m is 0.58 eV, as a mean over polarisations (0.87 across c and 0.00 along c). The first transition at that point whose mean Kane energy is 1 eV or more lies 0.41 eV higher.", "Some polarisation reaches 1 per μm at 8.03 eV, and at 8.18 eV all of them do, a spread of 0.15 eV. By axis, it is first reached at 8.03 eV across c and 8.18 eV along c.", "Up to 15 eV, the mean ε₂, smoothed, has peaks of 2.0 at 8.5 eV, 4.4 at 9.9 eV, 4.1 at 10.9 eV and 3.9 at 12.0 eV.", "The remaining notes are on the crystal's structure and ground state.", "Learned potentials relaxed some other structures of this formula and put them higher, and DFT didn't calculate them, so one may still be lower."]}, "run_times": {"this_property": ["HSE06 single point with band energies (12 atoms, 32 k-points, bands at 3 k-points): 21 s on 16 vCPUs (Intel Xeon).", "r²SCAN single point with independent-particle optics, 2 runs (12 atoms, 5×5×5 k-mesh): 13 s (1 k-point for the optics, 36 empty bands) and 38 s (48 empty bands) on 4 vCPUs.", "Together these used 9.0 vCPU-minutes."]}}